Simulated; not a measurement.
{"material": "amorphous SiO₂/largely crystalline HfO₂ with an oxide layer of 50% Ba and 50% Bi", "family": "dipole layers between amorphous silica and largely crystalline hafnia", "design": {"dopant": "Ba", "codopant": "Bi", "share": 50}, "added_cations_1e14_per_cm2": {"Ba": 3.63, "Bi": 3.63}, "method": "Learned potentials made this structure. NEP89 quenched the two films, and PET-MAD relaxed them, and then, with every mass set to 25 u, melted the middle of the stack at 5000 K, held it at 3200 K for 4.5 ps, cooled it to 1400 K in 9 ps and then to 100 K, and relaxed it. r²SCAN at 500 eV (PAW, Γ point, dipole correction) then relaxed it for up to 12 steps, towards 0.12 eV/Å. Atoms tagged 0 stayed where the potentials put them, and those tagged 2 moved as one body. The undoped stacks' and crystalline oxides' values were calculated beforehand in the DFT code, with the same PAW files. A threshold shift is the vacuum step of a blank, which is the same stack with a layer of HfO₂, less this stack's.", "check_against_measurements": "This method missed its check: for six elements, differences between mean shifts were 0.32 V off, where 0.25 was allowed and predicting no change gives 0.44. That supports a large change's direction, and not its size. The other quantities are unchecked. No measured shift was compared for Ba. No measured shift was compared for Bi.", "limits": "There is no silicon channel, gate metal or fixed charge, and the layer was put at the interface by hand. The potentials have no explicit long-range electrostatics. PET-MAD's energies favour large dipoles more than r²SCAN's do, so it probably exaggerates differences between layers. The slab's free faces can set its gap. The melt's height is fixed by an assumed volume for each oxide, which the added thickness mostly repeats.", "note": "This is one small glass. Its step scatters from glass to glass by 0.6 to 1.2 V, depending on the layer, so only the mean of many is a prediction. A state's shares are as the DFT code divides it among the atoms, and another division would give other shares.", "zero_of_the_shifts": "The blank only adds HfO₂ to HfO₂, which should shift nothing, yet its vacuum step lies 0.26 ± 0.05 V from that of the stack with no layer, for an unknown cause. So the zero of these shifts is unsure by about that much, and those from the blank were mostly more negative than the measured ones.", "threshold_shift_of_all_cells_V": {"mean": -1.156, "standard_error": 0.077, "cells": 127, "mean_from_the_stack_with_no_layer": -0.893}, "r2SCAN": {"vacuum_step_hafnia_less_silica_eV": -1.083, "slab_gap_eV": 3.506, "highest_filled_state_shares": {"O": 0.8, "Si": 0.01, "Hf": 0.03, "Bi": 0.15, "Ba": 0.01}, "lowest_empty_state_shares": {"O": 0.47, "Si": 0.03, "Hf": 0.01, "Bi": 0.45, "Ba": 0.05}, "threshold_shift_V": -0.597, "largest_force_left_eV_per_angstrom": 0.076, "dopants": {"Ba": {"effective_coordination_number": 4.94, "oxygen_bond_angstrom": 2.664, "share_of_its_oxygens_on_Si": 0.26, "share_of_its_oxygens_on_Hf": 0.74}, "Bi": {"effective_coordination_number": 3.62, "oxygen_bond_angstrom": 2.187, "share_of_its_oxygens_on_Si": 0.5, "share_of_its_oxygens_on_Hf": 0.36}}, "Si_O_Si_bridges": 44, "oxygens_on_one_Si": 8, "O_O_bonds": 0}, "structure_from_the_learned_potentials": {"cell_angstrom": [10.5, 10.5, 30.0], "elements": "O O Si O O Si O Si Si O O O Si O O O O O O O O O O Si O O O O O Si Si O Si Si O O O O Si O O O O Si Si O Si Si Si O O Si Si O Si O O O Si O O O Si O Si O O Si O O O Si O O Hf O O O Hf O Hf O O O O O O Hf O O Hf O O O O O Hf O Hf O Hf O Hf O Hf Hf O Hf Hf Hf O Hf O O Hf O O Hf O Hf O Hf O O O O O O O O Hf Hf O Hf O O O O Hf O Hf O O O O Bi O O O Bi Bi O O Ba O Ba Ba O Ba Bi O O", "tags": "101110010000011110111100011001100101111000100010100000101101001000011010121221211211122112111121122211222212222121212122112212211112111222211212111111111111111111", "positions_angstrom": [[6.341, 6.852, 10.887], [4.267, 9.809, 8.914], [3.209, 1.621, 11.685], [1.331, 8.683, 15.513], [1.994, 2.278, 12.489], [1.011, 0.326, 6.866], [6.202, 9.382, 6.993], [8.545, 9.856, 12.762], [4.406, 6.244, 7.335], [1.91, 1.123, 5.765], [3.037, 5.492, 7.726], [6.726, 3.792, 5.306], [10.164, 8.204, 6.754], [1.17, 6.578, 10.062], [9.918, 9.247, 13.488], [3.555, 0.181, 12.426], [9.543, 2.915, 11.68], [7.624, 4.59, 7.724], [2.27, 9.298, 10.552], [7.628, 0.012, 13.895], [3.754, 5.992, 10.701], [2.862, 1.26, 10.132], [8.337, 10.475, 7.984], [10.288, 6.881, 9.295], [7.386, 8.302, 9.032], [2.056, 4.151, 9.535], [7.8, 8.78, 11.784], [5.408, 3.419, 7.587], [9.9, 5.67, 8.289], [3.008, 9.202, 11.992], [4.869, 6.797, 11.567], [10.489, 1.35, 7.572], [3.357, 1.663, 6.292], [2.213, 5.41, 10.593], [8.288, 2.269, 6.652], [1.75, 5.078, 12.084], [6.474, 3.97, 12.73], [7.03, 1.836, 11.356], [7.638, 7.76, 10.54], [9.252, 4.658, 5.802], [2.946, 2.609, 7.573], [0.332, 9.541, 6.141], [4.323, 8.284, 11.885], [2.288, 4.052, 7.901], [7.985, 3.82, 6.334], [8.599, 2.178, 9.288], [8.589, 1.834, 10.915], [4.647, 9.438, 7.373], [2.804, 10.316, 9.41], [0.233, 6.815, 6.119], [1.908, 10.267, 8.091], [6.268, 4.406, 8.577], [8.918, 1.454, 7.89], [4.84, 5.424, 5.969], [6.018, 3.089, 11.474], [10.433, 8.205, 8.368], [5.122, 6.161, 13.052], [6.266, 3.919, 10.096], [7.622, 9.087, 7.647], [9.087, 6.984, 10.41], [4.16, 0.255, 6.52], [5.475, 5.844, 8.544], [0.701, 8.38, 14.058], [4.175, 7.852, 7.126], [10.364, 5.351, 6.757], [8.543, 8.26, 6.594], [1.026, 4.237, 6.9], [6.467, 5.34, 13.614], [7.9, 6.026, 13.539], [4.233, 2.712, 5.376], [9.142, 0.429, 11.593], [5.255, 3.833, 5.991], [7.912, 4.492, 20.386], [6.702, 0.738, 24.634], [4.684, 0.712, 18.6], [6.705, 4.237, 24.644], [1.45, 0.736, 24.635], [5.694, 2.65, 18.898], [2.746, 9.478, 24.266], [8.699, 4.073, 17.36], [6.611, 5.975, 20.604], [9.472, 2.486, 22.875], [3.254, 2.206, 19.318], [7.892, 7.422, 20.289], [5.44, 4.199, 21.014], [9.143, 7.738, 24.687], [6.75, 5.984, 22.682], [4.129, 4.227, 19.26], [2.741, 4.289, 20.76], [6.747, 9.488, 22.677], [1.489, 5.949, 20.431], [0.272, 7.791, 21.026], [5.466, 7.741, 21.061], [5.585, 9.316, 18.948], [6.751, 2.494, 22.68], [2.841, 5.868, 18.849], [6.892, 2.6, 20.521], [1.498, 5.982, 22.682], [2.749, 2.482, 24.268], [6.702, 7.739, 24.636], [6.836, 9.332, 20.527], [5.895, 0.734, 20.856], [7.998, 9.484, 24.261], [4.218, 9.48, 22.875], [0.084, 0.736, 23.161], [7.999, 2.484, 24.265], [6.249, 0.798, 17.068], [7.999, 5.985, 24.268], [2.747, 5.98, 24.27], [0.084, 7.735, 23.162], [3.892, 7.732, 24.692], [2.012, 9.661, 17.18], [3.897, 4.23, 24.694], [5.226, 2.201, 14.886], [5.333, 7.732, 23.165], [8.533, 2.173, 19.597], [4.221, 5.982, 22.882], [9.5, 7.956, 19.17], [1.45, 7.732, 24.638], [0.087, 4.235, 23.165], [10.364, 5.993, 19.073], [1.588, 9.395, 20.55], [9.143, 0.732, 24.686], [9.47, 9.486, 22.869], [8.576, 9.766, 19.778], [3.891, 0.727, 24.688], [1.501, 2.492, 22.681], [0.826, 0.628, 16.675], [0.245, 4.198, 21.035], [0.794, 0.74, 20.975], [4.116, 7.704, 19.143], [5.338, 4.234, 23.169], [4.16, 4.07, 17.152], [1.586, 2.587, 20.491], [5.394, 6.013, 19.0], [4.223, 2.484, 22.881], [1.497, 9.483, 22.678], [9.146, 4.233, 24.688], [5.332, 0.732, 23.162], [8.838, 8.178, 17.398], [9.467, 4.001, 19.119], [1.454, 4.234, 24.643], [0.664, 2.957, 18.763], [9.471, 5.985, 22.878], [2.754, 7.666, 20.628], [5.548, 0.217, 15.162], [1.964, 8.592, 13.039], [6.042, 5.167, 15.18], [3.496, 8.09, 17.289], [10.171, 5.355, 12.636], [6.106, 3.342, 16.508], [4.503, 2.589, 11.649], [0.719, 9.085, 18.721], [3.576, 6.283, 15.59], [3.598, 0.492, 16.904], [8.878, 6.157, 15.969], [8.923, 0.49, 17.548], [0.317, 6.804, 14.113], [1.942, 2.736, 16.567], [0.108, 2.029, 13.322], [0.08, 3.916, 14.2], [3.109, 9.921, 19.298]]}, "structure_after_r2SCAN": {"cell_angstrom": [10.5, 10.5, 30.0], "elements": "O O Si O O Si O Si Si O O O Si O O O O O O O O O O Si O O O O O Si Si O Si Si O O O O Si O O O O Si Si O Si Si Si O O Si Si O Si O O O Si O O O Si O Si O O Si O O O Si O O Hf O O O Hf O Hf O O O O O O Hf O O Hf O O O O O Hf O Hf O Hf O Hf O Hf Hf O Hf Hf Hf O Hf O O Hf O O Hf O Hf O Hf O O O O O O O O Hf Hf O Hf O O O O Hf O Hf O O O O Bi O O O Bi Bi O O Ba O Ba Ba O Ba Bi O O", "tags": "101110010000011110111100011001100101111000100010100000101101001000011010121221211211122112111121122211222212222121212122112212211112111222211212111111111111111111", "positions_angstrom": [[6.364, 6.749, 10.776], [4.267, 9.809, 8.914], [3.18, 1.541, 11.727], [1.25, 8.419, 15.308], [2.0, 2.143, 12.629], [1.011, 0.326, 6.866], [6.202, 9.382, 6.993], [8.605, 9.76, 12.628], [4.406, 6.244, 7.335], [1.91, 1.123, 5.765], [3.037, 5.492, 7.726], [6.726, 3.792, 5.306], [10.164, 8.204, 6.754], [1.156, 6.542, 10.066], [10.022, 9.11, 13.198], [3.551, 0.069, 12.397], [9.476, 2.762, 11.698], [7.624, 4.59, 7.724], [2.28, 9.21, 10.5], [7.838, -0.008, 13.831], [3.733, 5.994, 10.58], [2.771, 1.209, 10.178], [8.337, 10.475, 7.984], [10.288, 6.881, 9.295], [7.386, 8.302, 9.032], [2.033, 4.12, 9.516], [7.695, 8.718, 11.773], [5.408, 3.419, 7.587], [9.9, 5.67, 8.289], [3.059, 9.087, 11.913], [4.887, 6.743, 11.427], [10.489, 1.35, 7.572], [3.357, 1.663, 6.292], [2.216, 5.377, 10.564], [8.288, 2.269, 6.652], [1.814, 4.982, 12.052], [6.493, 3.848, 12.671], [6.973, 1.705, 11.277], [7.633, 7.711, 10.518], [9.252, 4.658, 5.802], [2.946, 2.609, 7.573], [0.332, 9.541, 6.141], [4.425, 8.254, 11.754], [2.288, 4.052, 7.901], [7.985, 3.82, 6.334], [8.599, 2.178, 9.288], [8.545, 1.727, 10.872], [4.647, 9.438, 7.373], [2.793, 10.29, 9.412], [0.233, 6.815, 6.119], [1.908, 10.267, 8.091], [6.268, 4.406, 8.577], [8.918, 1.454, 7.89], [4.84, 5.424, 5.969], [5.99, 2.98, 11.426], [10.433, 8.205, 8.368], [5.108, 6.045, 12.879], [6.244, 3.863, 10.074], [7.622, 9.087, 7.647], [9.099, 6.987, 10.405], [4.16, 0.255, 6.52], [5.475, 5.844, 8.544], [0.708, 8.166, 13.822], [4.175, 7.852, 7.126], [10.364, 5.351, 6.757], [8.543, 8.26, 6.594], [1.026, 4.237, 6.9], [6.506, 5.301, 13.403], [7.92, 5.99, 13.178], [4.233, 2.712, 5.376], [9.126, 0.284, 11.4], [5.255, 3.833, 5.991], [7.923, 4.43, 19.84], [6.71, 0.669, 24.099], [4.751, 0.641, 18.18], [6.713, 4.168, 24.109], [1.459, 0.667, 24.1], [5.733, 2.613, 18.396], [2.754, 9.409, 23.731], [8.649, 3.942, 16.885], [6.626, 5.907, 20.078], [9.48, 2.416, 22.34], [3.289, 2.137, 18.829], [7.89, 7.357, 19.725], [5.451, 4.144, 20.495], [9.152, 7.668, 24.152], [6.758, 5.915, 22.147], [4.15, 4.165, 18.759], [2.739, 4.236, 20.223], [6.755, 9.418, 22.142], [1.492, 5.886, 19.877], [0.284, 7.728, 20.488], [5.469, 7.665, 20.534], [5.618, 9.214, 18.436], [6.759, 2.425, 22.145], [2.84, 5.801, 18.286], [6.932, 2.549, 20.007], [1.507, 5.913, 22.147], [2.757, 2.412, 23.733], [6.711, 7.67, 24.101], [6.862, 9.252, 20.004], [5.894, 0.666, 20.288], [8.006, 9.415, 23.726], [4.227, 9.411, 22.34], [0.093, 0.666, 22.626], [8.007, 2.414, 23.73], [6.317, 0.708, 16.701], [8.007, 5.915, 23.732], [2.756, 5.91, 23.735], [0.092, 7.665, 22.626], [3.9, 7.662, 24.158], [2.056, 9.614, 16.724], [3.905, 4.161, 24.159], [5.194, 2.045, 14.5], [5.341, 7.663, 22.63], [8.579, 2.093, 19.13], [4.229, 5.913, 22.347], [9.518, 7.931, 18.67], [1.459, 7.662, 24.102], [0.096, 4.166, 22.63], [10.356, 5.938, 18.522], [1.61, 9.34, 20.042], [9.151, 0.663, 24.151], [9.478, 9.417, 22.334], [8.607, 9.717, 19.31], [3.899, 0.657, 24.153], [1.509, 2.422, 22.146], [0.929, 0.549, 15.961], [0.253, 4.125, 20.488], [0.807, 0.678, 20.452], [4.15, 7.642, 18.651], [5.346, 4.165, 22.634], [4.232, 3.981, 16.677], [1.598, 2.516, 19.95], [5.404, 5.949, 18.482], [4.232, 2.415, 22.346], [1.505, 9.414, 22.144], [9.155, 4.164, 24.153], [5.341, 0.663, 22.628], [8.837, 8.203, 16.919], [9.497, 3.909, 18.605], [1.462, 4.165, 24.108], [0.69, 2.852, 18.207], [9.479, 5.916, 22.343], [2.753, 7.583, 20.094], [5.574, 0.084, 14.838], [2.078, 8.341, 12.93], [6.17, 5.203, 14.986], [3.544, 8.078, 16.803], [10.161, 5.106, 12.437], [6.181, 3.22, 16.074], [4.462, 2.518, 11.606], [0.712, 9.128, 18.219], [3.504, 6.169, 15.243], [3.682, 0.407, 16.455], [8.822, 6.111, 15.646], [9.012, 0.437, 17.037], [0.253, 6.622, 13.833], [2.132, 2.652, 16.016], [0.038, 1.823, 13.34], [0.037, 3.764, 14.097], [3.153, 9.861, 18.842]]}, "run_times": ["melt and quench of 2 cells with the learned potential PET-MAD, 64 runs (162 atoms): 2,281 to 5,493 s each on 4 vCPUs (AMD EPYC, Intel Xeon).", "r²SCAN relaxation, 128 runs (162 atoms): 98 to 1,058 s each on 16 vCPUs (AMD EPYC, Intel Xeon).", "HSE06 single point, 4 runs (162 atoms): 398 to 1,083 s each on 16 vCPUs (AMD EPYC, Intel Xeon)."]}